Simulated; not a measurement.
{"formula": "ZnAl2Te2Se2", "space_group": "C2", "property": "lattice thermal conductivity", "of": {"temperature_K": 300}, "method": {"name": "the phonons' Boltzmann equation with three-phonon, four-phonon and isotope scattering, and wave-like tunnelling between branches, on forces from r²SCAN+rVV10", "program": "The DFT code, phono3py 4.13 and FourPhonon 1.3, with our own scripts for the force constants", "known_error": "In our test of r²SCAN near 300 K on 44 crystals that are bonded in three dimensions, it lay typically 13% above single crystals' measured values and 50% above polycrystals', and one in ten was off by a factor of 2."}, "notes": ["Te and Se are ordered here on sites with like surroundings, over which a real sample may mix them at random. The conductivity is the ordered model's. Scattering by disorder is left out, so the disordered alloy's may be several times lower, above all where it mixes unlike masses.", "The conductivity is a mean over directions, for the perfect lattice as it is at 0 K, whether or not that survives to this temperature.", "The force constants were fitted to the forces in 206 randomly displaced supercells, with Born charges found by perturbation theory with r²SCAN.", "The strongest bonds set the cubic forces' share, which says little of a loosely held atom.", "The carriers' medians are weighted by the heat that each mode carries, and that of the free path needn't be the product of the other two. These medians follow whichever modes still carry the heat, so more scattering can raise them.", "Branches are counted from the lowest at each wavevector.", "The phonons' mesh has 1,638 wavevectors, and a listed mode's share of the heat is that of all its equivalent wavevectors together. The modes nearest Γ also stand for the longer waves that the mesh misses, so their shares, and those of the lowest frequencies, depend on the mesh.", "Tunnelling between branches is in the conductivity, and is left out of the shares of the heat and of the medians.", "The grains' walls are taken to scatter every phonon. The values by axis within one grain include tunnelling.", "Wavevectors q are in the reciprocal axes of the conventional cell.", "The values leave out spin–orbit coupling.", "The remaining notes are on the crystal's structure and ground state.", "The gap in r²SCAN+rVV10 is typically 20 to 30% too narrow, by our tests.", "With spin–orbit coupling a gap in r²SCAN+rVV10 is usually too narrow, so it needn't be nearer the real one than the gap without."], "structure": {"cell": {"a": 8.093, "b": 11.251, "c": 5.802, "beta": 133.95}, "sites": [["Zn", "2a", 0, 0, 0], ["Al", "2a", 0, 0.4973, 0], ["Al", "2b", 0, 0.2659, 0.5], ["Te", "4c", 0.229, 0.6386, 0.4951], ["Se", "4c", 0.2446, 0.3739, -0.0015]], "relaxed_in": "r²SCAN+rVV10", "starting_structure": "a calculated one from the Open Quantum Materials Database"}, "values": {"conductivity_W_per_m_K": 7.1, "conductivity_by_axis_W_per_m_K": {"a": 7.5, "b": 7.1, "c": 6.9}, "principal_conductivities_W_per_m_K": [6.7, 7.1, 7.5], "isotopically_pure_conductivity_W_per_m_K": 7.3, "conductivity_in_100_nm_grains_W_per_m_K": 3.7, "conductivity_by_axis_within_one_100_nm_grain_W_per_m_K": {"a": 4.0, "b": 3.5, "c": 3.7}, "frequency_below_which_heat_is_carried_in_100_nm_grains_cm-1": {"50%": 49, "90%": 98}, "percent_of_heat_by_the_lowest_three_branches_in_100_nm_grains": 74, "lattice_thermal_diffusivity_mm2_per_s": 5.0, "isochoric_heat_capacity_MJ_per_m3_K": 1.41, "heat_carriers": {"median_free_path_nm": 95, "median_speed_km_per_s": 2.1, "median_lifetime_ps": 41, "percent_of_heat_capacity_that_carries_half_the_heat": 1.3}, "frequency_below_which_heat_is_carried_cm-1": {"50%": 39, "90%": 78}, "percent_of_heat_by_frequency_cm-1": {"0 to 20": 16, "20 to 40": 37, "40 to 60": 30, "60 to 80": 9, "80 to 100": 4, "100 to 120": 2, "over 120": 4}, "percent_of_heat_by_branch": {"1": 33, "2": 30, "3": 23, "4": 2, "5": 3, "6": 2, "7 to 21": 8}, "modes_that_carry_the_most_heat": [{"branch": 3, "at": "q = (0, 1/7, 0)", "equivalent_wavevectors": 2, "frequency_cm-1": 15, "speed_km_per_s": 3.6, "lifetime_ps": 220, "percent_of_heat": 1.6}, {"branch": 1, "at": "q = (1/9, 0, −1/13)", "equivalent_wavevectors": 2, "frequency_cm-1": 10, "speed_km_per_s": 2.2, "lifetime_ps": 430, "percent_of_heat": 1.5}, {"branch": 3, "at": "q = (1/9, 1/7, −1/13)", "equivalent_wavevectors": 4, "frequency_cm-1": 28, "speed_km_per_s": 4.3, "lifetime_ps": 60, "percent_of_heat": 1.2}, {"branch": 3, "at": "q = (1/9, 0, −1/13)", "equivalent_wavevectors": 2, "frequency_cm-1": 21, "speed_km_per_s": 4.3, "lifetime_ps": 100, "percent_of_heat": 1.2}, {"branch": 3, "at": "q = (0, 0, 1/13)", "equivalent_wavevectors": 2, "frequency_cm-1": 23, "speed_km_per_s": 3.5, "lifetime_ps": 120, "percent_of_heat": 1.2}, {"branch": 1, "at": "q = (0, 1/7, 0)", "equivalent_wavevectors": 2, "frequency_cm-1": 11, "speed_km_per_s": 2.6, "lifetime_ps": 300, "percent_of_heat": 1.2}, {"branch": 2, "at": "q = (1/9, 1/7, −1/13)", "equivalent_wavevectors": 4, "frequency_cm-1": 16, "speed_km_per_s": 2.8, "lifetime_ps": 120, "percent_of_heat": 1.1}, {"branch": 2, "at": "q = (0, 1/7, 0)", "equivalent_wavevectors": 2, "frequency_cm-1": 12, "speed_km_per_s": 2.7, "lifetime_ps": 260, "percent_of_heat": 1.1}], "heat_capacity_weighted_anharmonic_linewidth_percent_of_frequency": 0.74, "cubic_forces_at_classical_thermal_displacements_percent_of_harmonic": 18, "four_phonon_percent_of_heat_carrying_phonons_scattering": 8, "tunnelling_percent_of_conductivity": 1}, "ground_state": {"method": "r²SCAN+rVV10", "program": "dft", "energy_above_hull_meV_per_atom": 21, "magnetic_order": "none"}, "notes_on_the_results": {"notes": ["The direction of the lowest principal value lies 9° from the normal to a and b.", "The conductivity would be 10% higher without four-phonon scattering, and 2% lower in the relaxation-time approximation.", "Our own correction for the longest sound waves, which phono3py's mesh samples poorly, gives 9% of the conductivity.", "By the fitted force constants, the lowest optical mode at Γ is 67 cm⁻¹, with 53% of its kinetic energy on Te, 23% on Zn and 20% on Se; and the lowest mode of the waves that double the cell, at q = (0, 0, 1/2), is 42 cm⁻¹, with 62% of its kinetic energy on Te, 14% on Se and 14% on Zn. A mode can be low because its atoms are heavy, so these shares needn't show which atom is held most loosely.", "A separate calculation of its harmonic spectrum, by frozen waves, found no imaginary mode at its own wavevectors."]}, "run_times": {"this_property": ["Drawing of randomly displaced supercells: 1 s on 4 vCPUs (AMD EPYC).", "r²SCAN+rVV10 single point, 154 runs: from 5 s (21 atoms, 18 k-points) to 24 s (28 atoms, 12 k-points) on 16 vCPUs, summing to 27 min.", "r²SCAN+rVV10 single point, 56 runs: from 9 s (21 atoms, 9 k-points) to 31 s (21 atoms, 12 k-points) on 4 vCPUs, summing to 16 min.", "r²SCAN DFPT permittivity and Born charges with their ground state (7 atoms, 75 k-points, 288-point k-mesh for the density and further k-points of its own for the field's response): 51 s on 16 vCPUs (AMD EPYC).", "phono3py and FourPhonon, phonon Boltzmann transport with three-phonon scattering and randomly sampled four-phonon processes, after a fit of force constants to given forces (7 atoms, 1,638 three-phonon q-points): 5.0 min on 16 vCPUs (AMD EPYC).", "Together these used 9.9 vCPU-hours."]}}